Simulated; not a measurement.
{"material": "amorphous Si₀.₉Dy₀.₁O₁.₉₅ on monolayer WS₂", "family": "amorphous insulators on monolayer channels", "design": {"channel": "WS2", "host": "Si", "guest": "Dy", "share": 0.1, "nitrogen": 0}, "what": "one periodic stack of amorphous Si₀.₉Dy₀.₁O₁.₉₅ and monolayer WS₂, with two interfaces", "formula": "Dy4W12H8O86S24Si38", "method": "A stack is periodic, with one perfect trigonal prismatic sheet of 12 formula units between the two faces of a film of the insulator. The film was melted and quenched alone by the learned potential PET-MAD, with every mass set to 25 u, and four hydrogens on each face, which extra anions balance (two H₂O in an oxide). Restraints kept it within 21 Å, the anions apart, and each hydrogen on an anion near its face. That potential, with D3's dispersion, laid the sheet on the film and set the stack's height. Then r²SCAN+rVV10 relaxed its atoms for up to about eight steps at Γ, and r²SCAN at one other k-point lined up the sheet and the film's middle by the potentials at their atoms. The insulator's edges are medians over 6 cells of the glass alone, which PET-MAD quenched and r²SCAN relaxed. They are from PBE0 with 1/ε∞ of exact exchange, in one snapshot of PET-MAD's zero-point and 300 K vibrations. The sheet is cut from the 2H crystal, as r²SCAN+rVV10 relaxes that. Its edges are the free sheet's in HSE06, each moved as spin–orbit coupling moves r²SCAN's. The code is our DFT code, but for the crystal, the spin–orbit shifts and the glass's ε∞, which are VASP's.", "check_against_measurements": {"summary": "This method failed its check, against 20 barriers for holes by photoemission on MoS₂ and WS₂ of one or more layers. A change of insulator was 1.31 eV off (root mean square), where 0.5 was allowed and predicting no change gives 1.28. The values were 1.0 eV off, and the worst, one each of TiO₂ and ZnO, 2.5 eV. Three changes of channel on silica were 0.95 eV off, against 0.57. Six conduction edges by internal photoemission were from 0.4 eV too low to 1.4 eV too high. These figures are from before hydrogen was tethered to the anions in the melt. The channel's gap, which the barrier for electrons subtracts, is unchecked, as are the density, the permittivity and the bonds.", "properties": {}}, "known_limit": "Where our DFT code holds a lanthanide's 4f shell in the core, it uses pslibrary's PAW files with an added f projector. That projector was set by agreement with VASP, so a repeat in VASP isn't wholly independent.", "caveats": ["The barriers rest on the dipoles of the film's faces, which the potential and the assumed amount of hydrogen set, and the standard errors leave that out. The potential feels no long-range field, and nothing keeps a film unpolarised. So a stack's barriers are for the film's middle, between faces whose own can differ by 2 eV. An insulator that is grown on a sheet may meet it quite differently, and its screening of the sheet's gap isn't included.", "A stack has a gap if r²SCAN gives it over 0.3 eV at its one k-point. The others are averaged in, and the mean is unsound if they are the majority.", "The learned potential treated Dy as Y. DFT has Dy with its 4f shell in the core, so the edges leave out any 4f levels.", "By our own rule, a cell is partly crystallised if its cations' strongest Bragg peak is over half a perfect crystal's. Glassy ones have 0.15 to 0.4 of it, and some lie between.", "The hybrid's gaps of these glasses can miss those of real films by about 2 eV either way. Silica's is 9.9 eV against a measured 8.9 (Afanas'ev and Stesmans, 2000).", "The quick quench leaves defects in some films, such as molecules of water, or silicon with under four anions."], "against_photoemission": "This very pair wasn't compared. In the check's SiO₂ on monolayer WS₂, the barrier for holes is 0.97 eV above one group's measured value. In the check's SiO₂ on multilayer WS₂, the insulator's conduction edge over the channel's valence edge is 0.59 eV above one group's measured value, and the barrier for holes is 0.85 eV above one group's measured value. This design may miss by another amount.", "this_stack": {"electron_barrier_ev": 3.363, "hole_barrier_ev": 3.415, "r2scan_gap_at_one_k_point_ev": 2.421}, "mean_of_all_stacks": {"electron_barrier_ev": 2.61, "hole_barrier_ev": 4.168, "percent_with_a_gap": 100.0}, "partly_crystallised": false, "strongest_bragg_peak_of_the_cations": 0.356, "closest_pair_across_without_hydrogen": {"atoms": "S–O", "angstrom": 3.05}, "hydrogens_on_no_anion": 0, "oxygens_with_two_or_more_hydrogens": 1, "silicons_with_under_four_anions": 0, "quench_ps": 13.8, "structure_from_learned_potential": {"lattice_angstrom": [[10.97, 0.0, 0.0], [-5.485, 9.5, 0.0], [0.0, 0.0, 28.281]], "sites_fractional": [["W", 0.1744, 0.6834, 0.0598], ["S", 0.8408, 0.3497, 0.0046], ["S", 0.8411, 0.3504, 0.1153], ["W", 0.3413, 0.0166, 0.06], ["S", 0.008, 0.6825, 0.0041], ["S", 0.0084, 0.685, 0.1149], ["W", 0.1743, 0.1832, 0.0597], ["S", 0.8416, 0.8505, 0.0039], ["S", 0.8436, 0.8506, 0.1135], ["W", 0.3414, 0.5175, 0.0599], ["S", 0.0075, 0.1837, 0.0048], ["S", 0.0075, 0.1832, 0.1146], ["W", 0.5078, 0.8504, 0.0597], ["S", 0.1749, 0.5168, 0.0046], ["S", 0.175, 0.5172, 0.1151], ["W", 0.5087, 0.35, 0.0602], ["S", 0.1762, 0.0171, 0.0044], ["S", 0.1739, 0.0173, 0.114], ["W", 0.6749, 0.6834, 0.0592], ["S", 0.3419, 0.3506, 0.0051], ["S", 0.3412, 0.3504, 0.1152], ["W", 0.8408, 0.0167, 0.0595], ["S", 0.5077, 0.6836, 0.0045], ["S", 0.5091, 0.6846, 0.1146], ["W", 0.6746, 0.1835, 0.0601], ["S", 0.3411, 0.8502, 0.0045], ["S", 0.3413, 0.8504, 0.1151], ["W", 0.8414, 0.5166, 0.0598], ["S", 0.5079, 0.1832, 0.0048], ["S", 0.5072, 0.1831, 0.1153], ["W", 0.009, 0.85, 0.0588], ["S", 0.6744, 0.5161, 0.0045], ["S", 0.675, 0.5182, 0.115], ["W", 0.0077, 0.3507, 0.0598], ["S", 0.6742, 0.0169, 0.0046], ["S", 0.6747, 0.0164, 0.115], ["Si", 0.553, 0.0385, 0.2666], ["O", 0.3699, 0.0396, 0.777], ["O", 0.8905, 0.5189, 0.5683], ["Si", 0.5979, 0.1142, 0.5379], ["O", 0.918, 0.2481, 0.3546], ["O", 0.009, 0.0527, 0.2127], ["O", 0.5536, 0.8013, 0.4533], ["O", 0.4387, 0.3222, 0.3831], ["Si", 0.9741, 0.7078, 0.8148], ["Si", 0.0188, 0.2466, 0.5786], ["O", 0.4377, 0.0801, 0.5344], ["Si", 0.7054, 0.1183, 0.7391], ["O", 0.4618, 0.5278, 0.3288], ["O", 0.3497, 0.4276, 0.7798], ["O", 0.2298, 0.6084, 0.4787], ["Si", 0.0593, 0.9605, 0.344], ["O", 0.6052, 0.5754, 0.8476], ["Si", 0.1183, 0.5479, 0.7854], ["O", 0.0823, 0.2489, 0.4246], ["O", 0.7229, 0.8925, 0.6347], ["O", 0.7911, 0.4992, 0.4812], ["Si", 0.6672, 0.8724, 0.6878], ["Si", 0.4187, 0.5906, 0.6572], ["Si", 0.2376, 0.209, 0.8772], ["O", 0.9527, 0.0853, 0.7898], ["O", 0.1623, 0.9849, 0.3892], ["O", 0.636, 0.0017, 0.6977], ["Si", 0.4573, 0.1476, 0.7347], ["O", 0.7279, 0.8467, 0.2072], ["Si", 0.5873, 0.7792, 0.2414], ["Si", 0.2507, 0.4398, 0.8178], ["Si", 0.4732, 0.4389, 0.5721], ["Si", 0.5244, 0.247, 0.3621], ["O", 0.0819, 0.3724, 0.7907], ["O", 0.1424, 0.2367, 0.608], ["O", 0.6987, 0.2794, 0.5339], ["O", 0.3336, 0.4986, 0.4089], ["O", 0.3956, 0.0113, 0.2744], ["Si", 0.2746, 0.9305, 0.3835], ["Si", 0.0485, 0.2184, 0.3707], ["O", 0.2048, 0.8247, 0.522], ["O", 0.1608, 0.5956, 0.5671], ["Dy", 0.4678, 0.4312, 0.2542], ["O", 0.1011, 0.1089, 0.9083], ["O", 0.4283, 0.0689, 0.6851], ["O", 0.2306, 0.1248, 0.8294], ["O", 0.7506, 0.8384, 0.825], ["O", 0.9901, 0.0599, 0.3507], ["O", 0.3587, 0.4457, 0.687], ["O", 0.1448, 0.2397, 0.7281], ["O", 0.6411, 0.7727, 0.2946], ["O", 0.9265, 0.8017, 0.3407], ["O", 0.3999, 0.2889, 0.6025], ["Si", 0.2363, 0.1629, 0.6046], ["Si", 0.0096, 0.2217, 0.756], ["Si", 0.6745, 0.3319, 0.2643], ["Si", 0.3172, 0.3404, 0.7297], ["O", 0.2001, 0.9436, 0.2114], ["O", 0.3873, 0.4254, 0.5257], ["O", 0.4267, 0.0773, 0.3701], ["O", 0.6559, 0.0819, 0.3155], ["O", 0.2566, 0.5909, 0.8191], ["O", 0.5535, 0.3011, 0.307], ["Si", 0.2758, 0.049, 0.2561], ["O", 0.2033, 0.3137, 0.3415], ["O", 0.6342, 0.476, 0.5595], ["O", 0.0073, 0.5785, 0.8111], ["O", 0.6143, 0.0269, 0.4927], ["O", 0.8935, 0.7125, 0.8638], ["Si", 0.7906, 0.9536, 0.7841], ["Si", 0.5602, 0.702, 0.3435], ["Si", 0.1763, 0.6599, 0.6782], ["O", 0.5456, 0.9032, 0.2414], ["O", 0.3093, 0.9508, 0.8671], ["O", 0.0102, 0.5559, 0.4212], ["Si", 0.7594, 0.6964, 0.831], ["Si", 0.3546, 0.409, 0.369], ["Si", 0.2842, 0.9653, 0.6574], ["O", 0.6804, 0.7211, 0.3804], ["O", 0.6358, 0.0494, 0.584], ["O", 0.9056, 0.739, 0.4328], ["O", 0.6252, 0.2072, 0.7449], ["O", 0.3915, 0.2575, 0.9004], ["O", 0.0361, 0.5842, 0.6471], ["Dy", 0.2319, 0.6505, 0.402], ["O", 0.3383, 0.8828, 0.4283], ["O", 0.3068, 0.9198, 0.6057], ["Si", 0.2497, 0.7019, 0.5246], ["O", 0.2079, 0.0598, 0.6512], ["O", 0.8779, 0.2219, 0.7303], ["O", 0.4763, 0.6215, 0.2262], ["O", 0.3348, 0.2121, 0.2428], ["O", 0.4113, 0.2663, 0.7323], ["O", 0.6768, 0.2555, 0.379], ["O", 0.5375, 0.7137, 0.6908], ["Dy", 0.2222, 0.3978, 0.4793], ["O", 0.47, 0.7707, 0.3618], ["O", 0.1555, 0.0065, 0.297], ["O", 0.7742, 0.5388, 0.3848], ["O", 0.4184, 0.7871, 0.536], ["O", 0.2975, 0.6355, 0.6551], ["O", 0.6946, 0.0291, 0.7871], ["Si", 0.0137, 0.5088, 0.5954], ["Si", 0.8795, 0.5738, 0.4333], ["O", 0.6668, 0.4493, 0.2344], ["O", 0.4749, 0.5616, 0.6083], ["Si", 0.5635, 0.8548, 0.5056], ["O", 0.1152, 0.8524, 0.8028], ["O", 0.8112, 0.3585, 0.2957], ["Si", 0.2828, 0.9671, 0.5531], ["O", 0.2114, 0.8201, 0.6881], ["O", 0.0559, 0.3006, 0.5266], ["Si", 0.7509, 0.4464, 0.5353], ["O", 0.1996, 0.0541, 0.5598], ["O", 0.892, 0.0867, 0.5801], ["O", 0.7757, 0.8898, 0.731], ["O", 0.2321, 0.3536, 0.8647], ["O", 0.9783, 0.3502, 0.608], ["O", 0.1445, 0.5874, 0.7316], ["O", 0.6308, 0.185, 0.2359], ["O", 0.8345, 0.6741, 0.783], ["Si", 0.7765, 0.2417, 0.3367], ["Si", 0.8198, 0.7066, 0.3826], ["Si", 0.2578, 0.9934, 0.8194], ["O", 0.6805, 0.8613, 0.5421], ["Si", 0.7316, 0.9724, 0.5857], ["O", 0.2154, 0.7951, 0.351], ["Dy", 0.5548, 0.9588, 0.4087], ["H", 0.9072, 0.9943, 0.215], ["H", 0.0418, 0.0788, 0.2447], ["H", 0.119, 0.9509, 0.2019], ["H", 0.7564, 0.7798, 0.1984], ["H", 0.5922, 0.4869, 0.8588], ["H", 0.38, 0.0266, 0.8858], ["H", 0.4062, 0.2941, 0.9323], ["H", 0.073, 0.1455, 0.9347]]}, "structure_after_r2scan": {"lattice_angstrom": [[10.97, 0.0, 0.0], [-5.485, 9.5, 0.0], [0.0, 0.0, 28.281]], "sites_fractional": [["W", 0.2263, 0.7464, 0.0632], ["S", 0.8924, 0.4128, 0.0078], ["S", 0.8936, 0.4136, 0.1189], ["W", 0.3933, 0.0799, 0.0638], ["S", 0.0597, 0.7462, 0.0076], ["S", 0.0596, 0.7459, 0.1186], ["W", 0.2263, 0.2458, 0.0633], ["S", 0.8931, 0.9128, 0.0076], ["S", 0.8931, 0.9121, 0.1181], ["W", 0.3924, 0.5798, 0.0629], ["S", 0.0595, 0.2459, 0.0079], ["S", 0.0597, 0.2469, 0.1185], ["W", 0.5595, 0.9132, 0.0631], ["S", 0.226, 0.5801, 0.0075], ["S", 0.2264, 0.5796, 0.1187], ["W", 0.5603, 0.413, 0.0636], ["S", 0.2276, 0.0792, 0.0081], ["S", 0.2264, 0.0805, 0.1188], ["W", 0.7258, 0.746, 0.0628], ["S", 0.3934, 0.4124, 0.0079], ["S", 0.3929, 0.4132, 0.1189], ["W", 0.8927, 0.0793, 0.0633], ["S", 0.5592, 0.7466, 0.0073], ["S", 0.5583, 0.7457, 0.1178], ["W", 0.7267, 0.2463, 0.0637], ["S", 0.3929, 0.9137, 0.0079], ["S", 0.3929, 0.9127, 0.1191], ["W", 0.8929, 0.5797, 0.0631], ["S", 0.5602, 0.2462, 0.0082], ["S", 0.5602, 0.2467, 0.1193], ["W", 0.0602, 0.9129, 0.0632], ["S", 0.7259, 0.5791, 0.0076], ["S", 0.7267, 0.5806, 0.1188], ["W", 0.0597, 0.4136, 0.063], ["S", 0.7265, 0.08, 0.0079], ["S", 0.7262, 0.079, 0.1191], ["Si", 0.5201, 0.0161, 0.2662], ["O", 0.3803, 0.0397, 0.7777], ["O", 0.87, 0.4911, 0.5703], ["Si", 0.5775, 0.0906, 0.536], ["O", 0.8798, 0.2193, 0.358], ["O", 0.9927, 0.0692, 0.2156], ["O", 0.5272, 0.7781, 0.4498], ["O", 0.4024, 0.2996, 0.3802], ["Si", 0.9875, 0.698, 0.814], ["Si", 0.0073, 0.228, 0.5779], ["O", 0.4186, 0.0619, 0.5357], ["Si", 0.7145, 0.1129, 0.733], ["O", 0.4249, 0.5029, 0.3235], ["O", 0.353, 0.4047, 0.7807], ["O", 0.2106, 0.5847, 0.478], ["Si", 0.0273, 0.9375, 0.347], ["O", 0.6185, 0.5649, 0.8421], ["Si", 0.1229, 0.5313, 0.7862], ["O", 0.0573, 0.2336, 0.4264], ["O", 0.7508, 0.9036, 0.6268], ["O", 0.766, 0.4835, 0.4843], ["Si", 0.6804, 0.8738, 0.6781], ["Si", 0.4153, 0.5815, 0.653], ["Si", 0.2364, 0.1929, 0.8797], ["O", 0.9593, 0.0709, 0.7821], ["O", 0.1278, 0.9564, 0.3925], ["O", 0.653, 0.0043, 0.6893], ["Si", 0.4603, 0.1352, 0.7321], ["O", 0.7191, 0.8465, 0.2108], ["Si", 0.5691, 0.7665, 0.2402], ["Si", 0.2552, 0.4218, 0.8179], ["Si", 0.4518, 0.4107, 0.5702], ["Si", 0.4895, 0.2238, 0.3607], ["O", 0.0858, 0.3553, 0.7907], ["O", 0.0907, 0.1771, 0.6139], ["O", 0.6825, 0.2551, 0.5316], ["O", 0.3072, 0.4829, 0.4037], ["O", 0.3625, 0.9893, 0.2729], ["Si", 0.2431, 0.9073, 0.3835], ["Si", 0.0153, 0.1957, 0.373], ["O", 0.1891, 0.8035, 0.5214], ["O", 0.1417, 0.579, 0.5681], ["Dy", 0.4459, 0.416, 0.2495], ["O", 0.0966, 0.0989, 0.9102], ["O", 0.4205, 0.0432, 0.6849], ["O", 0.2291, 0.1066, 0.8324], ["O", 0.7571, 0.8252, 0.8164], ["O", 0.9563, 0.0347, 0.3559], ["O", 0.3824, 0.4549, 0.6895], ["O", 0.1548, 0.2411, 0.723], ["O", 0.6131, 0.7517, 0.2939], ["O", 0.8941, 0.7787, 0.3421], ["O", 0.3623, 0.2656, 0.6025], ["Si", 0.2057, 0.129, 0.6068], ["Si", 0.0174, 0.2138, 0.7517], ["Si", 0.6477, 0.3104, 0.2645], ["Si", 0.3275, 0.3348, 0.7277], ["O", 0.1561, 0.9273, 0.2139], ["O", 0.3884, 0.4004, 0.5194], ["O", 0.391, 0.0549, 0.3686], ["O", 0.6203, 0.0574, 0.3162], ["O", 0.2646, 0.5744, 0.8177], ["O", 0.5251, 0.2805, 0.3062], ["Si", 0.242, 0.031, 0.2579], ["O", 0.1635, 0.2886, 0.3407], ["O", 0.6132, 0.4405, 0.5654], ["O", 0.0164, 0.5652, 0.8136], ["O", 0.5863, 0.0015, 0.4903], ["O", 0.9032, 0.7086, 0.8609], ["Si", 0.7966, 0.9407, 0.7756], ["Si", 0.5255, 0.6754, 0.341], ["Si", 0.1647, 0.6361, 0.6785], ["O", 0.5177, 0.8835, 0.2409], ["O", 0.3257, 0.9435, 0.8668], ["O", 0.9866, 0.5483, 0.4251], ["Si", 0.7718, 0.6879, 0.8259], ["Si", 0.3197, 0.3861, 0.3645], ["Si", 0.2741, 0.9412, 0.6579], ["O", 0.6397, 0.6836, 0.3785], ["O", 0.6178, 0.024, 0.5812], ["O", 0.8655, 0.7185, 0.4343], ["O", 0.6295, 0.1967, 0.7397], ["O", 0.3882, 0.2367, 0.9034], ["O", 0.0213, 0.5579, 0.649], ["Dy", 0.2005, 0.6281, 0.4011], ["O", 0.3119, 0.8605, 0.4272], ["O", 0.2928, 0.896, 0.6057], ["Si", 0.2303, 0.6779, 0.5241], ["O", 0.1955, 0.0335, 0.6536], ["O", 0.8878, 0.2202, 0.7271], ["O", 0.4641, 0.6109, 0.2215], ["O", 0.3037, 0.1949, 0.2448], ["O", 0.4155, 0.2544, 0.7271], ["O", 0.6401, 0.2307, 0.3792], ["O", 0.5427, 0.7211, 0.6772], ["Dy", 0.2212, 0.3841, 0.4759], ["O", 0.4389, 0.7484, 0.3592], ["O", 0.1296, 0.9915, 0.3015], ["O", 0.7484, 0.5153, 0.3865], ["O", 0.3994, 0.7612, 0.5351], ["O", 0.2843, 0.6116, 0.6545], ["O", 0.7012, 0.0166, 0.7794], ["Si", 0.9966, 0.4851, 0.5965], ["Si", 0.8508, 0.5586, 0.4359], ["O", 0.6443, 0.4295, 0.2341], ["O", 0.4516, 0.5376, 0.6031], ["Si", 0.5404, 0.8302, 0.5024], ["O", 0.1317, 0.8397, 0.8028], ["O", 0.7817, 0.334, 0.2969], ["Si", 0.2645, 0.9433, 0.5537], ["O", 0.2018, 0.7965, 0.6887], ["O", 0.0942, 0.3142, 0.5344], ["Si", 0.7306, 0.4206, 0.5372], ["O", 0.1747, 0.023, 0.5618], ["O", 0.8731, 0.0851, 0.5591], ["O", 0.7795, 0.8775, 0.7224], ["O", 0.2375, 0.3402, 0.8656], ["O", 0.9606, 0.3255, 0.608], ["O", 0.1399, 0.5662, 0.732], ["O", 0.6021, 0.1633, 0.2362], ["O", 0.8527, 0.6646, 0.7797], ["Si", 0.7419, 0.2167, 0.3379], ["Si", 0.7846, 0.6804, 0.3829], ["Si", 0.2687, 0.9848, 0.8203], ["O", 0.6619, 0.8381, 0.5373], ["Si", 0.726, 0.9612, 0.5769], ["O", 0.184, 0.7728, 0.3507], ["Dy", 0.5251, 0.9354, 0.4052], ["H", 0.8926, 0.0076, 0.2213], ["H", 0.0341, 0.1114, 0.2456], ["H", 0.0841, 0.9495, 0.2046], ["H", 0.7579, 0.7865, 0.2043], ["H", 0.6083, 0.4808, 0.8565], ["H", 0.3878, 0.0174, 0.888], ["H", 0.4092, 0.2792, 0.9344], ["H", 0.0716, 0.1409, 0.9357]]}, "definitions": "The barrier for holes is the channel's valence edge less the insulator's, and that for electrons is the insulator's conduction edge less the channel's. By our own rule, the glass's valence edge passes over one filled level for every 20 anions, which in oxides usually puts it 0.2 to 0.7 eV under the highest, and with nitrogen can put it further. Its conduction edge passes over up to as many empty levels that are spread over fewer than ten atoms.", "run_times": ["r²SCAN and HSE06 on the channel in our DFT code, 2 runs (3 to 12 atoms): 22 to 28 s each on 16 vCPUs (AMD EPYC, Intel Xeon).", "melt, quench and vibrations of the glass with PET-MAD, 6 runs (115 atoms): 2,038 to 2,723 s each on 4 vCPUs (AMD EPYC).", "r²SCAN relaxation of the glass in our DFT code, 6 runs (115 atoms): 139 to 423 s each on 16 vCPUs (AMD EPYC, Intel Xeon).", "levels of the glass in our DFT code, once with HSE06 and twice with dielectric-dependent PBE0, 6 runs (115 atoms): 228 to 382 s each on 16 vCPUs (AMD EPYC, Intel Xeon).", "melt and quench of the film with PET-MAD, 16 runs (136 atoms): 993 to 2,637 s each on 4 vCPUs (AMD EPYC, Intel Xeon).", "relaxation of the sheet on the film with PET-MAD and D3, 16 runs (172 atoms): 380 to 764 s each on 4 vCPUs (AMD EPYC, Intel Xeon).", "r²SCAN+rVV10 relaxation of the stack in our DFT code, 16 runs (172 atoms): 60 to 128 s each on 16 vCPUs (AMD EPYC, Intel Xeon)."]}